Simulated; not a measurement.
{"formula": "Au2In3Al", "space_group": "P-4m2", "property": "plasma frequency and Fermi velocity", "method": {"name": "r²SCAN", "program": "The DFT code and BoltzTraP2 26.3.1", "known_error": "In our tests on 28 metals, its plasma frequencies missed the measured ones by 13% in the median and were mostly too high, most of all in the magnets Fe and FeSn, at 1.7 and 2.6 times the measured."}, "notes": ["BoltzTraP2 interpolated the bands from 913 irreducible k-points. The sums over the Fermi surface are at 300 K, without spin–orbit coupling. The plasma frequency is Drude's, unscreened. All electrons are taken to have one mean free path λ, which isn't calculated. Correlations that make electrons heavier are left out."], "structure": {"cell": {"a": 4.547, "c": 6.436}, "sites": [["Au", "2g", 0, 0.5, 0.2673], ["In", "1a", 0, 0, 0], ["In", "1b", 0.5, 0.5, 0], ["In", "1c", 0.5, 0.5, 0.5], ["Al", "1d", 0, 0, 0.5]], "relaxed_in": "r²SCAN", "starting_structure": "a calculated one from the Open Quantum Materials Database"}, "values": {"plasma_frequency_eV": 7.41, "rms_fermi_velocity_1e5_m_per_s": 12.4, "resistivity_times_mean_free_path_1e-16_ohm_m2": 11.8, "lowest_plasma_frequency_eV": 7.26, "highest_plasma_frequency_eV": 7.48, "resistivity_times_mean_free_path_along_best_axis_1e-16_ohm_m2": 11.5, "resistivity_times_mean_free_path_along_worst_axis_1e-16_ohm_m2": 12.5}, "ground_state": {"method": "r²SCAN", "program": "dft", "energy_above_hull_meV_per_atom": 51, "magnetic_order": "none"}, "notes_on_the_results": {"notes": ["The plasma frequency is 7.48 eV in the ab plane and 7.26 along c, with a root mean square of 7.41. On their own k-mesh, these sums have 0.30 states per eV and atom at the Fermi level.", "The resistivity times λ is 11.5 × 10⁻¹⁶ Ω m² in the ab plane and 12.5 along c, with a harmonic mean of 11.8."]}, "run_times": {"this_property": ["r²SCAN single point with band energies, 2 runs (6 atoms, 360 k-points): 12 s (bands at 60 k-points) and 12 s (bands at 144 k-points) on 4 vCPUs (AMD EPYC).", "r²SCAN single point with band energies, 5 runs (6 atoms, 360 k-points): from 10 s (bands at 356 k-points) to 21 s (bands at 320 k-points) on 16 vCPUs, summing to 76 s.", "BoltzTraP2, band interpolation and Boltzmann transport, 4 runs (6 atoms, 6 bands): from 10 s (60 irreducible k-points) to 24 s (913 irreducible k-points) on 4 vCPUs (AMD EPYC), summing to 56 s.", "Together these used 26 vCPU-minutes."]}}